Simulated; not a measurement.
{"material": "amorphous In₀.₉Er₀.₁O₁.₅ on monolayer WS₂", "family": "amorphous insulators on monolayer channels", "design": {"channel": "WS2", "host": "In", "guest": "Er", "share": 0.1, "nitrogen": 0}, "what": "one cell of amorphous In₀.₉Er₀.₁O₁.₅", "formula": "Er5In41O69", "method": "Quenched from the melt with the learned potential PET-MAD, which also gave the vibrations, and relaxed with its cell in r²SCAN (our DFT code). The gap with vibrations is from one snapshot, so its difference from the gap at rest is noisy. A gap is at Γ. It passes over one filled level for every 20 anions, and up to as many empty ones that are spread over fewer than ten atoms. The optical permittivity is from r²SCAN in VASP.", "check_against_measurements": {"summary": "This method failed its check, against 20 barriers for holes by photoemission on MoS₂ and WS₂ of one or more layers. A change of insulator was 1.31 eV off (root mean square), where 0.5 was allowed and predicting no change gives 1.28. The values were 1.0 eV off, and the worst, one each of TiO₂ and ZnO, 2.5 eV. Three changes of channel on silica were 0.95 eV off, against 0.57. Six conduction edges by internal photoemission were from 0.4 eV too low to 1.4 eV too high. These figures are from before hydrogen was tethered to the anions in the melt. The channel's gap, which the barrier for electrons subtracts, is unchecked, as are the density, the permittivity and the bonds.", "properties": {}}, "known_limit": "Where our DFT code holds a lanthanide's 4f shell in the core, it uses pslibrary's PAW files with an added f projector. That projector was set by agreement with VASP, so a repeat in VASP isn't wholly independent.", "caveats": ["The learned potential treated Er as Y. DFT has Er with its 4f shell in the core, so the edges leave out any 4f levels.", "By our own rule, a cell is partly crystallised if its cations' strongest Bragg peak is over half a perfect crystal's. Glassy ones have 0.15 to 0.4 of it, and some lie between.", "The hybrid's gaps of these glasses can miss those of real films by about 2 eV either way. Silica's is 9.9 eV against a measured 8.9 (Afanas'ev and Stesmans, 2000)."], "quench_ps": 13.8, "partly_crystallised": false, "density_g_cm3": 6.804, "optical_permittivity_zz": 4.361, "gap_ev": {"r2scan": 1.4, "hse06": 2.335, "dielectric_dependent_pbe0": 2.873, "dielectric_dependent_pbe0_with_vibrations": 2.698}, "cations": {"Er": {"anions_around": 7.0, "median_bond_angstrom": 2.309}, "In": {"anions_around": 5.366, "median_bond_angstrom": 2.155}}, "largest_force_left_ev_angstrom": 0.055, "structure_from_learned_potential": {"lattice_angstrom": [[11.788, 0.0, 0.0], [0.0, 11.788, 0.0], [0.0, 0.0, 11.788]], "sites_fractional": [["In", 0.6008, 0.0978, 0.6496], ["In", 0.3373, 0.0968, 0.5937], ["In", 0.5762, 0.0537, 0.373], ["Er", 0.8065, 0.301, 0.5273], ["In", 0.072, 0.2628, 0.7624], ["O", 0.6772, 0.433, 0.1854], ["O", 0.4908, 0.0073, 0.5222], ["O", 0.0641, 0.6927, 0.4499], ["In", 0.7691, 0.2371, 0.8524], ["In", 0.5266, 0.4722, 0.2775], ["O", 0.1987, 0.5215, 0.5437], ["O", 0.6767, 0.7409, 0.1498], ["In", 0.2281, 0.0408, 0.3061], ["O", 0.4544, 0.1903, 0.688], ["O", 0.2094, 0.244, 0.6345], ["O", 0.8674, 0.6667, 0.2711], ["O", 0.4817, 0.8643, 0.1381], ["O", 0.6291, 0.0087, 0.0285], ["O", 0.0096, 0.6003, 0.6603], ["Er", 0.8576, 0.7133, 0.0884], ["O", 0.4044, 0.3966, 0.828], ["In", 0.527, 0.7082, 0.0518], ["Er", 0.0864, 0.8639, 0.5024], ["In", 0.334, 0.7966, 0.2108], ["O", 0.0461, 0.317, 0.0931], ["O", 0.6058, 0.5627, 0.957], ["In", 0.0153, 0.5202, 0.4994], ["O", 0.2053, 0.0366, 0.4856], ["O", 0.0607, 0.4249, 0.8376], ["In", 0.3131, 0.6225, 0.4354], ["O", 0.0962, 0.0839, 0.0136], ["In", 0.9095, 0.4904, 0.7497], ["In", 0.022, 0.3047, 0.2751], ["O", 0.3905, 0.0464, 0.9116], ["O", 0.3839, 0.201, 0.068], ["O", 0.9518, 0.3464, 0.6428], ["O", 0.3193, 0.7044, 0.0527], ["In", 0.4429, 0.0256, 0.0817], ["O", 0.3549, 0.9311, 0.6783], ["In", 0.2604, 0.363, 0.5048], ["O", 0.6461, 0.5646, 0.3778], ["In", 0.1554, 0.7008, 0.9636], ["O", 0.554, 0.2916, 0.3126], ["In", 0.0813, 0.1669, 0.5247], ["In", 0.8127, 0.5078, 0.3076], ["O", 0.7775, 0.2652, 0.0444], ["O", 0.0522, 0.7334, 0.1217], ["O", 0.8684, 0.5211, 0.0834], ["O", 0.8374, 0.3285, 0.3307], ["In", 0.171, 0.6727, 0.6713], ["In", 0.4141, 0.2215, 0.8718], ["O", 0.25, 0.9435, 0.1612], ["O", 0.9091, 0.9216, 0.4917], ["O", 0.6464, 0.8967, 0.3374], ["O", 0.8331, 0.4966, 0.4989], ["O", 0.1037, 0.3128, 0.4323], ["In", 0.6754, 0.5839, 0.5625], ["In", 0.012, 0.4703, 0.0038], ["O", 0.4105, 0.4665, 0.4407], ["O", 0.4269, 0.0695, 0.2697], ["O", 0.7212, 0.0898, 0.2657], ["O", 0.9644, 0.1382, 0.2243], ["O", 0.8694, 0.9259, 0.7647], ["O", 0.0767, 0.9396, 0.3197], ["O", 0.0407, 0.0917, 0.6823], ["In", 0.2448, 0.4534, 0.8603], ["O", 0.523, 0.7768, 0.8884], ["O", 0.4101, 0.7735, 0.3732], ["In", 0.8752, 0.0321, 0.6228], ["In", 0.2013, 0.2155, 0.0551], ["In", 0.5215, 0.312, 0.4939], ["O", 0.2762, 0.7501, 0.5527], ["O", 0.0996, 0.8624, 0.9427], ["O", 0.6183, 0.9694, 0.7658], ["O", 0.6381, 0.3908, 0.5977], ["O", 0.7784, 0.7732, 0.9159], ["O", 0.7664, 0.162, 0.6871], ["In", 0.305, 0.5516, 0.1432], ["In", 0.8943, 0.0121, 0.3348], ["In", 0.7397, 0.9474, 0.8981], ["In", 0.6952, 0.9241, 0.1687], ["O", 0.2089, 0.2051, 0.2392], ["O", 0.9109, 0.1464, 0.4777], ["O", 0.224, 0.267, 0.8842], ["In", 0.5717, 0.4241, 0.7754], ["O", 0.9416, 0.1988, 0.8698], ["O", 0.3773, 0.4091, 0.1986], ["O", 0.8727, 0.8988, 0.1903], ["O", 0.5831, 0.7352, 0.5209], ["O", 0.7735, 0.4182, 0.8396], ["O", 0.0125, 0.4851, 0.3168], ["O", 0.9813, 0.6377, 0.9071], ["In", 0.3873, 0.2437, 0.2508], ["Er", 0.0311, 0.9975, 0.8501], ["Er", 0.0533, 0.9284, 0.1203], ["In", 0.655, 0.6768, 0.824], ["O", 0.5647, 0.5819, 0.7057], ["O", 0.5953, 0.2709, 0.8641], ["O", 0.3685, 0.2307, 0.4527], ["O", 0.1832, 0.5133, 0.0223], ["O", 0.8889, 0.0027, 0.9834], ["O", 0.7915, 0.638, 0.7115], ["O", 0.2323, 0.6459, 0.2767], ["In", 0.5908, 0.7323, 0.3325], ["In", 0.7234, 0.4455, 0.0158], ["O", 0.645, 0.1762, 0.4922], ["O", 0.4724, 0.6261, 0.2051], ["In", 0.716, 0.2579, 0.2197], ["In", 0.0456, 0.6603, 0.2804], ["In", 0.9332, 0.167, 0.05], ["In", 0.9232, 0.7488, 0.771], ["In", 0.4397, 0.8348, 0.5466], ["In", 0.4547, 0.9174, 0.8191], ["O", 0.0687, 0.824, 0.6912], ["O", 0.2409, 0.6258, 0.821]]}, "structure_after_r2scan": {"lattice_angstrom": [[11.548, 0.236, 0.033], [0.236, 11.895, -0.079], [0.033, -0.079, 11.816]], "sites_fractional": [["In", 0.6028, 0.095, 0.6488], ["In", 0.3355, 0.0979, 0.5929], ["In", 0.5764, 0.0561, 0.373], ["Er", 0.8078, 0.2986, 0.5256], ["In", 0.0744, 0.2554, 0.7704], ["O", 0.6763, 0.4313, 0.1861], ["O", 0.4925, 0.0073, 0.5215], ["O", 0.0588, 0.6975, 0.4516], ["In", 0.7724, 0.2382, 0.8485], ["In", 0.5261, 0.4727, 0.2831], ["O", 0.204, 0.5267, 0.5351], ["O", 0.6777, 0.7416, 0.1449], ["In", 0.2232, 0.0431, 0.3053], ["O", 0.4517, 0.1861, 0.6912], ["O", 0.2085, 0.2473, 0.6363], ["O", 0.8611, 0.6706, 0.2692], ["O", 0.4789, 0.8635, 0.1382], ["O", 0.6236, 0.0084, 0.0304], ["O", 0.0154, 0.5876, 0.6605], ["Er", 0.86, 0.7144, 0.0845], ["O", 0.4035, 0.3952, 0.8247], ["In", 0.5239, 0.7084, 0.05], ["Er", 0.0918, 0.8637, 0.5039], ["In", 0.3313, 0.7981, 0.2114], ["O", 0.042, 0.3171, 0.0925], ["O", 0.6014, 0.5629, 0.9527], ["In", 0.0166, 0.5262, 0.4912], ["O", 0.2026, 0.0417, 0.4834], ["O", 0.0533, 0.4219, 0.8376], ["In", 0.3195, 0.6246, 0.4314], ["O", 0.0983, 0.0808, 0.014], ["In", 0.9044, 0.4818, 0.7359], ["In", 0.0269, 0.3047, 0.2755], ["O", 0.3858, 0.0506, 0.9135], ["O", 0.3844, 0.2049, 0.0714], ["O", 0.945, 0.3248, 0.6499], ["O", 0.3193, 0.704, 0.0521], ["In", 0.4361, 0.0242, 0.0832], ["O", 0.351, 0.9338, 0.6755], ["In", 0.2585, 0.3646, 0.5079], ["O", 0.6508, 0.5651, 0.377], ["In", 0.1558, 0.6996, 0.9617], ["O", 0.5555, 0.2905, 0.3125], ["In", 0.0763, 0.1754, 0.531], ["In", 0.8166, 0.5084, 0.2978], ["O", 0.7747, 0.2657, 0.0445], ["O", 0.0538, 0.7374, 0.1212], ["O", 0.8626, 0.5253, 0.085], ["O", 0.84, 0.3303, 0.3318], ["In", 0.1735, 0.6683, 0.6661], ["In", 0.4172, 0.2214, 0.8713], ["O", 0.2498, 0.9486, 0.1572], ["O", 0.9117, 0.9208, 0.4913], ["O", 0.6489, 0.8976, 0.3353], ["O", 0.8375, 0.4903, 0.5067], ["O", 0.0952, 0.3235, 0.44], ["In", 0.6761, 0.5826, 0.5617], ["In", 0.0107, 0.4718, 0.0043], ["O", 0.4218, 0.4701, 0.4474], ["O", 0.4237, 0.0714, 0.2706], ["O", 0.723, 0.0892, 0.2651], ["O", 0.9683, 0.1362, 0.2265], ["O", 0.8713, 0.9262, 0.7682], ["O", 0.082, 0.9303, 0.3187], ["O", 0.0482, 0.085, 0.6847], ["In", 0.2394, 0.4508, 0.8564], ["O", 0.5166, 0.7789, 0.8872], ["O", 0.4144, 0.7745, 0.3715], ["In", 0.8806, 0.0286, 0.6248], ["In", 0.2001, 0.2124, 0.0544], ["In", 0.5242, 0.3137, 0.4945], ["O", 0.2769, 0.752, 0.5502], ["O", 0.1014, 0.8627, 0.9417], ["O", 0.6168, 0.9689, 0.7663], ["O", 0.6422, 0.3884, 0.5995], ["O", 0.7764, 0.7733, 0.9153], ["O", 0.7667, 0.158, 0.6873], ["In", 0.306, 0.5536, 0.1419], ["In", 0.8967, 0.011, 0.3347], ["In", 0.7382, 0.9478, 0.8992], ["In", 0.6954, 0.9241, 0.1673], ["O", 0.2036, 0.2083, 0.2425], ["O", 0.9107, 0.1431, 0.4768], ["O", 0.2248, 0.2656, 0.8854], ["In", 0.5717, 0.4269, 0.776], ["O", 0.9442, 0.1907, 0.8728], ["O", 0.3659, 0.4143, 0.2186], ["O", 0.876, 0.8969, 0.1889], ["O", 0.5922, 0.7391, 0.5209], ["O", 0.7729, 0.4178, 0.8397], ["O", 0.0151, 0.491, 0.3087], ["O", 0.9816, 0.6428, 0.9167], ["In", 0.3853, 0.2462, 0.2529], ["Er", 0.0286, 0.997, 0.8525], ["Er", 0.0537, 0.9272, 0.1165], ["In", 0.6526, 0.677, 0.823], ["O", 0.5629, 0.5825, 0.7041], ["O", 0.5963, 0.2719, 0.8632], ["O", 0.3698, 0.2338, 0.4545], ["O", 0.1849, 0.5111, 0.0212], ["O", 0.8879, 0.0031, 0.9861], ["O", 0.7929, 0.637, 0.7118], ["O", 0.2326, 0.6532, 0.2771], ["In", 0.6014, 0.7337, 0.33], ["In", 0.7201, 0.4453, 0.0171], ["O", 0.6473, 0.1744, 0.4931], ["O", 0.4739, 0.6225, 0.202], ["In", 0.7194, 0.2568, 0.2217], ["In", 0.042, 0.6714, 0.2811], ["In", 0.9322, 0.1655, 0.0533], ["In", 0.9232, 0.7457, 0.7748], ["In", 0.4413, 0.837, 0.5442], ["In", 0.451, 0.9212, 0.8172], ["O", 0.0645, 0.816, 0.686], ["O", 0.2392, 0.6206, 0.8172]]}, "run_times": ["r²SCAN and HSE06 on the channel in our DFT code, 2 runs (3 to 12 atoms): 22 to 28 s each on 16 vCPUs (AMD EPYC, Intel Xeon).", "melt, quench and vibrations of the glass with PET-MAD, 6 runs (115 atoms): 1,859 to 2,438 s each on 4 vCPUs (AMD EPYC).", "r²SCAN relaxation of the glass in our DFT code, 6 runs (115 atoms): 182 to 419 s each on 16 vCPUs (AMD EPYC).", "levels of the glass in our DFT code, once with HSE06 and twice with dielectric-dependent PBE0, 6 runs (115 atoms): 327 to 996 s each on 16 vCPUs (AMD EPYC, Intel Xeon).", "melt and quench of the film with PET-MAD, 16 runs (137 atoms): 881 to 2,602 s each on 4 vCPUs (AMD EPYC, Intel Xeon).", "relaxation of the sheet on the film with PET-MAD and D3, 16 runs (173 atoms): 223 to 581 s each on 4 vCPUs (AMD EPYC, Intel Xeon).", "r²SCAN+rVV10 relaxation of the stack in our DFT code, 16 runs (173 atoms): 62 to 186 s each on 16 vCPUs (AMD EPYC, Intel Xeon)."]}